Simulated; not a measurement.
{"property": "capture of carriers at a defect's level", "host": "rutile TiO₂", "formula": "TiO2", "space_group": "P4_2/mnm", "defect": "Au on a site of Ti", "symbol": "Au_Ti", "level": "(+1/0)", "series": ["Capture at the levels of Au_Ti in rutile TiO₂", "Capture at the (+1/0) level of Au_Ti in rutile TiO₂, alone and with a neighbouring defect", "Capture at the (+1/0) level of defects on a site of Ti in rutile TiO₂", "Capture at the (+1/0) level of Au on a cation's site, in several hosts"], "method": "Every value is calculated by DFT, and not measured, in our plane-wave PAW DFT code. Each is under its method's name: the screened hybrid HSE06; DD-r²SCAN, which is r²SCAN with a share of 1/ε∞ = 0.143 of unscreened exact exchange; the middle-range hybrid HISS; or plain r²SCAN, whose gap is too narrow. The cell has 144 sites, on r²SCAN's lattice, with one mean-value k-point and smooth cutoffs centred on 510 eV (HSE06 and HISS) and 540 eV (DD-r²SCAN and r²SCAN). Each charge's start came from a search of many sites, shapes and spins in r²SCAN and HSE06. HSE06 relaxed those starts. To find two states that a downhill path joins, one charge's structure is then given the other charge and relaxed. Each method relaxed both states at those spins, and followed each along the line through the minima, with closed shells kept unpolarised. Lower electronic states were searched for at both minima's structures, and not at the other points. The points take a looser SCF tolerance than the default, which moved a test's energy by under 0.2 meV. Where the carrier leaves its orbital on the defect, the difference of the two curves is extended as a straight line. Levels have Kumagai and Oba's correction (Phys. Rev. B 89, 195205), and count from that method's own band edges. The ions beyond the cell are added, as a second vibration that a point charge displaces, to the relaxation energies, Huang–Rhys factors, light, barriers and cross-sections. Cross-sections follow Alkauskas, Yan and Van de Walle (Phys. Rev. B 90, 075202), on each method's anharmonic curves. All take HSE06's electron–phonon coupling with the bands within 26 meV of the edge, uncorrected for the cell's charge, and a point charge's Sommerfeld factor at HSE06's harmonic mean mass. That analysis is by our own code. There is no spin–orbit coupling, dispersion term, vibrational entropy or narrowing of the gap by vibrations.", "lab_check": {"result": "This kind missed most of the marks that were set before it was compared with measurements. Only its levels passed. The figures are HSE06's, mostly for Si, Ge and GaN, and no gate oxide or silicon nitride was checked.", "levels": "Passed in HSE06 and DD-r²SCAN, and missed in the other two. 55 of 57 were found, and missed by 0.13 eV on average (10% of the gap), and by up to 0.67. DD-r²SCAN's missed by 0.13, HISS's by 0.18 and r²SCAN's by 0.28. Differences within a host missed by 0.14 eV, which is 90% of their mean size, though those over 0.2 eV had the right sign in 93% of pairs. The only three in oxides (Ga₂O₃ and ZnO) were all about 0.4 eV too shallow (34 to 71% of their depth). HSE06's gaps of GaN and AlN are 8% too narrow, and the other hybrids' 5 to 16% too wide. Oxides' gaps may be further off.", "relaxation_energies": "Missed. 20 were too large by 0.17 eV on average (53% of the measured mean), as an offset and not a factor, and the other hybrids' were larger still. In GaN about 0.07 eV of that comes from how the measured ones are defined. Changes within a host were good to 28%, and those over 0.1 eV had the right sign in 96% of pairs. Ten phonon energies were 37% too low, largely as they leave out the ions beyond the cell.", "light": "Missed. All 16 energies were too low, by 0.45 eV on average (17%; DD-r²SCAN's missed by 12% and HISS's by 11%) and by up to 1.3 in ZnO, though changes over 0.2 eV within a host all had the right sign. Ten widths in GaN were within 11% on average, but their order was unreliable.", "cross_sections": "Missed badly. 30 of 44 got a value. The 16 that release under three times their relaxation energy were off by a median factor of 10, and by up to 10⁵. The other 14 were off by a median factor of about 6,000, and by up to 10¹⁰ or more, nearly all too low, as were all 7 at attractive centres.", "barriers": "Missed. The cross-sections' own had a value for only 11, which missed by 0.02 eV on average, or as much as their size. Of the 16 classical barriers on the curves, 8 were under 0.1 eV, and the rest were 0.12 to 2.3 eV. So a high barrier or a small cross-section here doesn't show that the real capture is slow."}, "known_error": "A random sample, of 69 levels of 25 defects, was repeated in HSE06 in a cell about twice as large, at one k-point. In gaps over 2 eV the levels moved by 0.3% of the gap on average, the relaxation energies by 1.5% of their mean and the barriers by 5% of theirs. In narrower gaps those were 1.3%, 7% and 27%, the last mostly in a few cases. Cross-sections typically moved under twofold, but at worst by over 10⁵ (in Ge). By the later, fuller set of those repeats, about one in nine distances between the minima, and one in seven Huang–Rhys factors, moved by 10% or more. Searching 26 crossings in all coordinates changed their barriers by about 20% of their mean, and lowered 5 by over 0.1 eV. In a small cell, VASP's HSE06 repeated 172 sums of the two relaxation energies to 0.3% of their mean in the wider gaps, and to 0.5% in the narrower. In one more it ended in another electronic state, and was 55% higher. A barrier that rests on an extended curve is rough. Searching 47 defects again, with three times the random moves, found a state that was over 0.1 eV lower at 5 of their 154 stable charges (3%), all in oxides.", "definitions": "Q is the mass-weighted distance along the straight line from the higher charge's minimum (x = 0) to the lower's (x = 1). A charge's relaxation energy is its energy at the other's structure above its own minimum. Its phonon energy is from the cell's curvature along Q about that minimum, and its Huang–Rhys factor counts the phonons in its relaxation. A barrier on the curves is the least classical energy at which the two states meet, with the carrier at its band's edge. Tunnelling or a crossing off the line can make a real activation energy far lower, and a repulsive centre's field adds to it. Marcus's is (released − λ)²/4λ, for the mean relaxation energy λ, where the two are within twofold. A capture is inverted if it releases more than the final charge's relaxation energy. Light's energies are vertical ones, between the level and that band's edge. They're given where they lie in the gap and both charges keep the carrier on the defect, and don't show that it glows. A width is at half height, for a Gaussian. It takes one vibration along the line for all those in the cell, and so is narrower than they would give wherever soft and stiff ones both take part. A cross-section is for direct capture by many phonons alone, into one final structure, and is the coefficient over √(3kT/m), with the density-of-states mass. It leaves out capture through excited or hydrogen-like states, other vibrations, Auger capture and light, so a real one can be far larger. The carrier is taken to be in its band, though many oxides trap holes by themselves. A host's atom between the sites, with an empty site beside it, has sometimes just swung aside by about 1 Å, with its bonds whole. A small v is a vacancy.", "notes_with_values_in_HSE06_unless_they_name_another_method": ["This host has a very soft polar vibration, so its values depend more than most on the cell and the lattice.", "In this host HSE06 traps a hole with no defect, about 0.23 eV from its band's edge, and an electron about 0.21 eV from its own. So a defect binds one only by as much as its level is deeper than that.", "Some of these results are doubtful; see the notes after them."], "band_gap_eV": {"HSE06": 3.42, "DD-r²SCAN": 3.47, "HISS": 4.16, "r²SCAN": 2.22}, "level_above_valence_band_eV": {"HSE06": 1.76, "DD-r²SCAN": 1.77, "HISS": 2.17, "r²SCAN": 1.15}, "distance_between_the_minima_u½Å": {"HSE06": 1.95, "DD-r²SCAN": 2.06, "HISS": 1.42, "r²SCAN": 1.21}, "longest_move_of_an_atom_Å": {"HSE06": 0.15, "DD-r²SCAN": 0.14, "HISS": 0.16, "r²SCAN": 0.13}, "part_of_each_relaxation_energy_from_ions_beyond_the_cell_eV": 0.26, "states": [{"charge": 1, "net_spin_μB": 0, "structure_in_HSE06": "One Au lies on a 6-fold site of Ti, with 6 O at 1.97 to 1.98 Å.", "relaxation_energy_eV": {"HSE06": 1.07, "DD-r²SCAN": 1.02, "HISS": 1.22, "r²SCAN": 0.86}, "phonon_energy_meV": {"HSE06": 44, "DD-r²SCAN": 41, "HISS": 66, "r²SCAN": 61}, "Huang_Rhys_factor": {"HSE06": 21.0, "DD-r²SCAN": 22.0, "HISS": 17.0, "r²SCAN": 13.0}}, {"charge": 0, "net_spin_μB": 1, "structure_in_HSE06": "One Au lies on a 6-fold site of Ti, with 6 O at 2.00 to 2.12 Å.", "relaxation_energy_eV": {"HSE06": 1.07, "DD-r²SCAN": 1.02, "HISS": 1.23, "r²SCAN": 0.83}, "phonon_energy_meV": {"HSE06": 43, "DD-r²SCAN": 40, "HISS": 64, "r²SCAN": 59}, "Huang_Rhys_factor": {"HSE06": 22.0, "DD-r²SCAN": 22.0, "HISS": 18.0, "r²SCAN": 13.0}}], "electron_capture": {"reaction": "Au_Ti(+1) + e⁻ → Au_Ti(0)", "centre": "attractive", "energy_released_eV": {"HSE06": 1.66, "DD-r²SCAN": 1.71, "HISS": 1.98, "r²SCAN": 1.06}, "barrier_rests_on_an_extended_curve_in": "HSE06, DD-r²SCAN, HISS and r²SCAN", "barrier_on_the_curves_eV": {"HSE06": 0.09, "r²SCAN": 0.02}, "Marcus's_barrier_eV": {"HSE06": 0.08, "DD-r²SCAN": 0.11, "HISS": 0.12, "r²SCAN": 0.01}, "emitted_light_eV": {"HSE06": 0.59, "DD-r²SCAN": 0.68, "HISS": 0.75, "r²SCAN": 0.23}, "its_width_at_0_K_eV": {"DD-r²SCAN": 0.53}, "absorbed_light_that_frees_the_carrier_eV": {"HSE06": 2.73, "DD-r²SCAN": 2.73, "HISS": 3.2, "r²SCAN": 1.92}, "doubts_on_the_cross_section": "An attractive centre often captures much faster through its hydrogen-like states.", "direct_multiphonon_cross_section_at_300_K_cm²": {"HSE06": 1.3e-15, "DD-r²SCAN": 6.3e-16, "HISS": 4.1e-16, "r²SCAN": 2.8e-15}, "its_range_among_the_hybrids_in_decades": 0.5, "in_HSE06": {"coupling_eV_per_u½Å": 0.034, "coupling_taken_at": "Au_Ti(0)", "Sommerfeld_factor_at_300_K": 1.1, "coefficient_at_300_K_cm³_per_s": 1.6e-08, "cross_section_cm²": {"150 K": 1.3e-15, "450 K": 1.4e-15}, "its_activation_energy_near_300_K_eV": 0.0}}, "hole_capture": {"reaction": "Au_Ti(0) + h⁺ → Au_Ti(+1)", "centre": "neutral", "energy_released_eV": {"HSE06": 1.76, "DD-r²SCAN": 1.77, "HISS": 2.17, "r²SCAN": 1.15}, "barrier_on_the_curves_eV": {"r²SCAN": 0.03}, "Marcus's_barrier_eV": {"HSE06": 0.11, "DD-r²SCAN": 0.13, "HISS": 0.18, "r²SCAN": 0.03}, "emitted_light_eV": {"HSE06": 0.69, "DD-r²SCAN": 0.74, "HISS": 0.96, "r²SCAN": 0.29}, "its_width_at_0_K_eV": {"DD-r²SCAN": 0.53, "HISS": 0.66}, "absorbed_light_that_frees_the_carrier_eV": {"HSE06": 2.83, "DD-r²SCAN": 2.79, "HISS": 3.41, "r²SCAN": 1.99}, "doubts_on_the_cross_section": "The coupling along the line is very weak, as it is where symmetry forbids it, so other vibrations, or a band just past the edge, may carry the capture. With the coupling at Au_Ti(0) instead, HSE06 gives 1.5e-20 cm².", "direct_multiphonon_cross_section_at_300_K_cm²": {"HSE06": 7e-23, "DD-r²SCAN": 4.4e-23, "HISS": 9.9e-24, "r²SCAN": 2.8e-22}, "its_range_among_the_hybrids_in_decades": 0.8, "in_HSE06": {"coupling_eV_per_u½Å": 0.0, "coupling_taken_at": "Au_Ti(+1)", "Sommerfeld_factor_at_300_K": 1.0, "coefficient_at_300_K_cm³_per_s": 5.1e-16, "cross_section_cm²": {"150 K": 6.2e-23, "450 K": 9.3e-23}, "its_activation_energy_near_300_K_eV": 0.01}}, "agreement_between_methods": {"the_level_lies": {"in the gap's upper half": "HSE06, DD-r²SCAN, HISS and r²SCAN"}, "the_lower_barrier_on_the_curves_is": {"neither, within 0.05 eV or both too high": "HSE06, DD-r²SCAN and r²SCAN", "the electron's": "HISS"}, "the_electron's_capture_is": {"inverted": "HSE06, DD-r²SCAN, HISS and r²SCAN"}, "the_hole's_capture_is": {"inverted": "HSE06, DD-r²SCAN, HISS and r²SCAN"}, "range_of_λ_among_the_hybrids_as_percent_of_its_mean": 18}, "atoms_in_HSE06": {"orbital_that_takes_the_carrier": "By Löwdin's projections at x = 0.5 and one k-point, which can make like atoms differ, it has 32% on Au1 (mostly d), 15% on O1 (mostly p) and 14% on O2 (mostly p), and 1% on the half of the atoms that is furthest from the defect.", "bonds_and_near_distances_that_change_most_Å_from_+1_to_0": ["O7–Ti4 2.138 → 1.974", "O1–Au1 1.972 → 2.124", "O2–Au1 1.975 → 2.121", "O1–Ti3 1.995 → 1.882", "O2–Ti1 1.989 → 1.883", "O2–Ti2 1.991 → 1.886"], "columns": "atom | place at x = 0, in Å from the defect's middle | move to x = 1, in Å | moments at x = 0 and 1, in μB | Bader charges likewise", "nearest_atoms": ["Au1 | 0.00 0.00 0.00 | 0.00 0.00 0.00 | 0.00 0.43 | 1.84 1.63", "O1 | 1.39 -1.40 0.00 | 0.10 -0.11 0.00 | 0.00 0.15 | -1.06 -1.09", "O2 | -1.40 1.40 0.00 | -0.10 0.11 0.00 | 0.00 0.15 | -1.07 -1.09", "O3 | -0.90 -0.90 1.52 | -0.01 -0.01 0.02 | 0.00 0.02 | -1.06 -1.08", "O4 | 0.90 0.90 -1.52 | 0.01 0.01 -0.02 | 0.00 0.02 | -1.06 -1.08", "O5 | 0.90 0.90 1.52 | 0.01 0.01 0.02 | 0.00 0.02 | -1.06 -1.08", "O6 | -0.90 -0.90 -1.52 | -0.01 -0.01 -0.02 | 0.00 0.02 | -1.06 -1.08", "Ti1 | -2.32 2.25 -1.54 | -0.02 0.03 0.04 | 0.00 0.02 | 2.46 2.45", "Ti2 | -2.28 2.29 1.55 | -0.03 0.03 -0.05 | 0.00 0.02 | 2.46 2.46", "Ti3 | 2.32 -2.34 1.49 | 0.01 0.02 -0.02 | 0.00 0.02 | 2.46 2.46", "O7 | 3.16 -3.16 0.00 | 0.06 -0.06 0.00 | 0.00 0.02 | -1.21 -1.23", "Ti4 | 4.67 -4.67 0.00 | -0.07 0.05 0.00 | 0.00 0.00 | 2.45 2.46"]}, "curves_in_HSE06": {"columns": "x | Q in u½Å | the cell's energy in eV above its own minimum, of Au_Ti(+1) | of Au_Ti(0). Brackets mark a point that the curve leaves out, as one charge's electrons are changing their state there or before it, and a dash one that wasn't obtained.", "points": ["-1.54 | -3.01 | 2.633 | –", "-1.17 | -2.29 | 1.426 | –", "-0.80 | -1.55 | 0.621 | –", "-0.41 | -0.79 | 0.153 | (1.487)", "0.00 | 0.00 | 0.000 | 0.815", "0.25 | 0.49 | 0.054 | 0.463", "0.50 | 0.98 | 0.210 | 0.208", "0.75 | 1.46 | 0.464 | 0.053", "1.00 | 1.95 | 0.810 | 0.000", "1.41 | 2.75 | 1.568 | 0.145", "1.83 | 3.57 | 2.573 | 0.610", "2.24 | 4.38 | (3.539) | 1.414", "2.66 | 5.20 | – | 2.615"]}, "host_crystal": {"primitive_cell_Å": ["0.0000 0.0000 2.9532", "4.5962 0.0000 0.0000", "0.0000 4.5962 0.0000"], "supercell_matrix": [[3, 0, 2], [-3, 2, 0], [-3, 0, 2]], "nearest_image_Å": 12.8, "means_over_directions_in_r²SCAN": {"optical_permittivity": 7.0, "static_permittivity": 562.0, "mean_longitudinal_optical_phonon_meV": 95}, "masses_of_one_band_and_valley_in_HSE06": {"electron": {"density_of_states": 0.89, "harmonic_mean": 0.84}, "hole": {"density_of_states": 2.6, "harmonic_mean": 2.6}}}, "notes_on_the_results": {"notes_with_values_in_HSE06_unless_they_name_another_method": ["Au_Ti(0) is never the lowest charge (a negative U), by at least 0.16 eV: +1 and -1 are equal at 1.60 eV from the valence band's edge.", "When the lowest Au_Ti(0) was given a hole, it relaxed to a state 0.11 eV above the lowest Au_Ti(+1)."]}, "run_times": ["HSE06 relaxation and search for lower electronic states in our DFT code, 4 runs (144 atoms): 29 to 40 s each on one H100.", "HSE06 in our DFT code: both charges' relaxations, the points of both curves, and the searches for lower electronic states (144 atoms): 162 s on one H100.", "HSE06 relaxation of the perfect supercell, and band edges in the primitive cell, in our DFT code (144 atoms): 18 s on one H200.", "HSE06 electron–phonon couplings with the band edges in our DFT code (144 atoms): 118 s on one H100.", "DD-r²SCAN in our DFT code: both charges' relaxations, the points of both curves, and the searches for lower electronic states (144 atoms): 207 s on one H100.", "DD-r²SCAN relaxation of the perfect supercell, and band edges in the primitive cell, in our DFT code (144 atoms): 30 s on one H200.", "HISS in our DFT code: both charges' relaxations, the points of both curves, and the searches for lower electronic states (144 atoms): 210 s on one H100.", "HISS relaxation of the perfect supercell, and band edges in the primitive cell, in our DFT code (144 atoms): 29 s on one H100.", "r²SCAN in our DFT code: both charges' relaxations, the points of both curves, and the searches for lower electronic states (144 atoms): 1,001 s on 32 vCPUs (AMD EPYC 9755).", "r²SCAN relaxation of the perfect supercell, and band edges in the primitive cell, in our DFT code (144 atoms): 14 s on 32 vCPUs (AMD EPYC)."]}